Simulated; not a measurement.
{"formula": "LaNiBC", "space_group": "P4/nmm", "property": "orbital make-up of the electronic states", "method": {"name": "r²SCAN, with Löwdin's projections of the states", "program": "our DFT code", "known_error": "In our tests on 61 crystals, our DFT code and VASP agreed within 0.05 eV on a centre and 1 point on a share nine times in ten, but another choice of orbitals often changes a share by 10 to 60% of itself, and typically moves a centre by 0.1 eV, or by 0.3 for an early metal's d and 0.7 for a metal's p."}, "notes": ["Our DFT code projects the states on free atoms' orbitals, made orthogonal by Löwdin's method, and our own script averages over energy, so counts and shares are approximate.", "A shell's centre is the mean energy of the middle 80% of its filled states, over all its element's atoms, and its marks are the means around their 10% and 90% points. Its count includes its share of the bonds, so a formally empty shell has one too.", "Energies are from the Fermi level, and states are counted down to −12 eV, or −17 for La 5d, B 2p and C 2p. A shell may have gaps between its marks, so its centre is a mean and needn't be a level. Weight in a distant band can pull a mark far out, and the centre too.", "Densities of states are of both spins, and are converged to about 5%, except beside narrow peaks and in dips. Those at the Fermi level are averaged over about 0.1 eV, so beside a steep edge they take in its tail.", "The rest of the states lies in shells that aren't named, such as most elements' outer s, or in no orbital, as between the atoms. Most metals' empty p shells aren't projected on, so their neighbours' counts and shares take in part of that weight.", "The d shell of La is wide enough to take in part of the neighbours' states, so its weight in the filled states and at the Fermi level can be too high.", "The f shell of La is empty in the free atom, so its count is mixed in from other states, and its weight in the filled states and at the Fermi level depends much on the projection."], "values": {"filled_shells": {"La 5d": {"electrons_per_atom": 1.9, "centre_eV": -3.19, "lower_mark_eV": null, "upper_mark_eV": -0.7}, "La 4f": {"electrons_per_atom": 0.2, "centre_eV": -2.1, "lower_mark_eV": -6.3, "upper_mark_eV": -0.5}, "Ni 3d": {"electrons_per_atom": 8.8, "centre_eV": -1.93, "lower_mark_eV": -3.8, "upper_mark_eV": -0.9}, "B 2p": {"electrons_per_atom": 2.6, "centre_eV": -4.21, "lower_mark_eV": -9.3, "upper_mark_eV": -2.0}, "C 2p": {"electrons_per_atom": 3.3, "centre_eV": -2.47, "lower_mark_eV": -7.8, "upper_mark_eV": -0.7}}, "states_at_the_fermi_level_per_eV_per_atom": 0.24, "mean_states_per_eV_per_atom_in_ranges_from_the_fermi_level": {"−1.5 to 0 eV": 0.9, "−0.3 to 0 eV": 0.16, "0 to 0.3 eV": 0.27, "0 to 1.5 eV": 0.32}, "shares_at_the_fermi_level_percent": {"Ni 3d": 39, "La 5d": 31, "C 2p": 11, "B 2p": 10, "La 4f": 3, "the rest": 6}, "states_at_the_fermi_level_per_eV_per_atom_of_its_element": {"La 5d": 0.29, "La 4f": 0.025, "Ni 3d": 0.37, "B 2p": 0.096, "C 2p": 0.1}}, "structure": {"origin_choice": 2, "cell": {"a": 3.812, "c": 7.638}, "sites": [["La", "2c", 0.25, 0.25, 0.3212], ["Ni", "2a", 0.75, 0.25, 0], ["B", "2c", 0.25, 0.25, 0.8682], ["C", "2c", 0.25, 0.25, 0.6738]], "relaxed_in": "r²SCAN", "starting_structure": "a calculated one from the Alexandria database"}, "ground_state": {"method": "r²SCAN", "program": "our DFT code", "energy_above_hull_meV_per_atom": 61, "magnetic_order": "none"}, "notes_on_the_results": {"notes": ["Part of La 5d lies far down, among the s bands, which pull its lower mark down to −10.3 eV, so that isn't given as a value.", "Within 1.5 eV of the Fermi level the density of states, per eV and atom and averaged over about 0.1 eV, is highest (1.54) at the lower end of that range. Within 1.5 eV of the Fermi level it is lowest (0.14) at −0.25 eV."]}, "run_times": {"this_property": ["Our DFT code, r²SCAN single point with density of states (8 atoms, 405 k-points, 2,601-point k-mesh for the density of states): 31 s on 4 vCPUs (AMD EPYC)."]}}